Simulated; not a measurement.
{"subject": "Diffusion of one W adatom at an A step (with a square microfacet) of Ru(0001)", "series": ["Adatoms at an A step (with a square microfacet) of Ru(0001), in which the adatom changes", "W adatoms at an A step (with a square microfacet) of metals' close-packed faces, in which the substrate's metal changes"], "substrate": "The cell has Ru₁₀₈ and one adatom, in 8.07 × 19.12 Å at 90°, and is 24.5 Å high. It was cut from the hcp crystal (a = 2.691 Å in PBEsol, and r²SCAN+rVV10's c/a of 1.577), with close-packed rows along x, and its lowest 54 atoms are held. The slab is the vicinal (1 0 -1 8) face, whose straight steps have no kinks and lie only four or five rows apart. The clean slab was relaxed in each semilocal method, also from one random shake, which found nothing lower by over 0.02 eV. No other reconstruction was tried, whatever the real face does.", "method": {"PBEsol": "Plane-wave PAW in the DFT code, with a cutoff of 420 eV (the middle of a smooth one), 4 × 2 k-points shifted off Γ, Gaussian smearing of 0.15 eV extrapolated to zero, and a dipole correction. Spin is collinear, with a free moment. Each site and saddle is converged to 0.03 eV/Å on DFT's own forces, and each saddle's DFT curvature along its path is negative or nearly zero, unless a doubt says otherwise. Forces had an SCF tolerance of 1e-6 eV an atom, which is looser than the default. Each energy had the default, and the program's search for lower electronic states. In a magnetic slab that search keeps the order of the slab's moments.", "r²SCAN+rVV10": "Converged in the same way at its own lattice constant (+0.2%), with a cutoff of 450 eV. Its points began at PBEsol's, and it had no search of its own for other sites or paths.", "RPBE": "Converged in the same way at its own lattice constant (+1.6%), with a cutoff of 420 eV. Its points began at PBEsol's, and it had no search of its own for other sites or paths.", "search": "The learned potential PET-MAD-S v1.6.0 and then PET-OMAD-S v1.0.0, corrected to this case's 47 PBEsol points, proposed the structures. From 18 unlike places it found 7 sites and traced 5 paths between sites, and 2 exchanges with one surface atom, of which DFT followed the lowest if it came within about 0.6 eV of the hops. Every energy here is DFT's, but which sites a saddle joins, and the stability of each point in other directions, rest on that corrected potential.", "left_out": "The energies have no zero-point or thermal part, and no spin–orbit coupling. The cell is neutral, and the surface has no defects but those named."}, "known_errors": ["Against 5 measured barriers along steps, r²SCAN+rVV10's median error is 35% (0.27 eV), and against 10 measured Ehrlich–Schwoebel barriers it is 0.15 eV (120% of their mean size), with 0.68 eV the worst. PBEsol's are 39% and 136%, and RPBE's 30% and 98%. Always guessing the median measured value would err by 18% and 0.05 eV (44%), so both miss our marks. It was noticed afterwards that one measured descent probably counts from a trap at the step's brink. Counted so, r²SCAN+rVV10's median error falls to 0.10 eV (85%), which still misses. Real steps have kinks, at which descent can be easier. On flat faces, mostly of metals, r²SCAN+rVV10's barriers have a median error of 26% against 87 measurements, which misses our mark of 20%.", "Against 26 measured adsorption energies of metal atoms, nearly all on metals, r²SCAN+rVV10's median error is 26% (0.53 eV; always guessing the measured median gives 15%), and it binds too strongly in 21. That misses our mark of 10%.", "A harder search from other starts, begun on another potential, was made for 7 random cases of this sort (1 slower one had not ended, and may do worse). It changed none of 27 barriers by over 0.03 eV, and 1 more had a value in only one of the searches. Rearranged structures are only met by chance, and it met one over 0.1 eV below the usual search's lowest in none of those cases.", "In 4 random cases at steps, one more layer with a finer k-mesh and more vacuum changed barriers by a mean of 0.02 eV (4% of their mean size) and at most 0.05 eV, and adsorption energies by a mean of 0.01 eV (1% or less of their mean size) and at most 0.01 eV. It changed one case's Ehrlich–Schwoebel barriers by more, from +0.09 to -0.06 eV by a hop, and from -0.07 to -0.16 by exchange. Wider terraces weren't tried. "], "meanings": "An adsorption energy is from the clean slab and the free atom, and is negative where the atom binds. The terrace's hop runs along the step, between the first and second rows behind the edge's own. A barrier for descending counts from the lowest site at the brink, or from the terrace's if the brink has none. An Ehrlich–Schwoebel barrier is the descent's saddle less that of the terrace's hop. In an exchange the adatom takes the place of an atom of the edge, and pushes it out to the step's foot. Exchange on the terrace and along the foot isn't covered, though on some (100) faces it is the terrace's easier move.", "doubts": ["Some of these results are doubtful; see the notes after them."], "energies_eV": {"barrier for hopping on the terrace": {"PBEsol": 0.619, "r²SCAN+rVV10": 0.629, "RPBE": 0.589}, "barrier for hopping along the step's foot": {"PBEsol": 1.244, "r²SCAN+rVV10": 1.224, "RPBE": 1.13}, "barrier for descending by a hop": {"PBEsol": 1.401, "r²SCAN+rVV10": 1.307, "RPBE": 1.234}, "barrier for descending by exchange": {"PBEsol": 0.393, "r²SCAN+rVV10": 0.331, "RPBE": 0.37}, "adsorption energy at the step's foot": {"PBEsol": -8.74, "r²SCAN+rVV10": -7.878, "RPBE": -7.188}, "adsorption energy in the rearranged structure": {"PBEsol": -8.916}}, "agreement_between_methods": ["The barrier for hopping along the step's foot spans 0.114 eV among these 3 methods, or 10% of their mean size.", "The adsorption energy at the step's foot spans 1.552 eV among these 3 methods, or 20% of their mean size.", "Of descent by a hop and descent by exchange, descent by exchange is lower in PBEsol, r²SCAN+rVV10 and RPBE.", "They agree on the sign of each energy that more than one of them gives."], "rates_per_second": {"about": "At 25, 100, 250 and 400 °C, for crossing one copy of that saddle from the site that its barrier counts from, by transition-state theory with no tunnelling or recrossing. Every method takes PBEsol's prefactors, which treat the adatom alone, on a held slab, as a quantum harmonic oscillator. The prefactors haven't been checked against measurements, and an error of 0.1 eV in a barrier changes a rate 49-fold at 25 °C and 5.6-fold at 400 °C.", "hopping on the terrace": {"prefactor": "2.4e12, 2.4e12, 2.4e12, 2.4e12 (from vibrations of 2.9, 2.9 and 5.8 THz at the site, and 3.7 and 5.6 THz across the saddle)", "PBEsol": "8.2e1, 1.0e4, 2.6e6, 5.5e7", "r²SCAN+rVV10": "5.6e1, 7.6e3, 2.1e6, 4.6e7", "RPBE": "2.6e2, 2.6e4, 5.0e6, 9.2e7", "fastest_over_slowest": "4.7, 3.5, 2.4, 2"}, "hopping along the step's foot": {"prefactor": "3.4e12, 3.3e12, 3.3e12, 3.3e12 (from vibrations of 2.7, 2.9 and 5.2 THz at the site, and 2.3 and 5.5 THz across the saddle)", "PBEsol": "3.1e-9, 5.3e-5, 3.5e0, 1.6e3", "r²SCAN+rVV10": "6.8e-9, 9.8e-5, 5.4e0, 2.3e3", "RPBE": "2.7e-7, 1.8e-3, 4.3e1, 1.2e4", "fastest_over_slowest": "85, 35, 13, 7.1"}, "descending by a hop": {"prefactor": "2.6e12, 2.5e12, 2.5e12, 2.5e12 (from vibrations of 2.9, 3.0 and 5.7 THz at the site, and 3.8 and 5.2 THz across the saddle)", "PBEsol": "5.3e-12, 3.0e-7, 8.1e-2, 8.2e1", "r²SCAN+rVV10": "2.1e-10, 5.7e-6, 6.5e-1, 4.2e2", "RPBE": "3.5e-9, 5.5e-5, 3.3e0, 1.5e3", "fastest_over_slowest": "6.7e2, 1.8e2, 41, 18"}, "descending by exchange": {"prefactor": "2.4e12, 2.4e12, 2.4e12, 2.4e12 (assumed to be that for hopping on the terrace, so these rates may be tenfold off or more)", "PBEsol": "5.4e5, 1.2e7, 3.9e8, 2.7e9", "r²SCAN+rVV10": "6.1e6, 8.1e7, 1.5e9, 7.9e9", "RPBE": "1.3e6, 2.4e7, 6.5e8, 4.0e9", "fastest_over_slowest": "11, 6.9, 4, 2.9"}}, "sites_and_saddles_in_PBEsol": {"terrace site": {"nearest_neighbours_A": "2 Ru at 2.33, 1 Ru at 2.34", "distance_beyond_the_edge's_row_A": -2.97, "height_over_the_edge's_row_A": 1.76, "most_displaced_atom_of_the_slab": "Ru, by 0.15 Å", "adatom's_Bader_charge_e": 0.46, "adatom's_Hirshfeld_moment_muB": 0.0, "change_in_the_work_function_eV": -0.39, "atoms_around_the_adatom_A": "W 0.00 0.00 0.00; Ru 1.44 1.17 -1.41; Ru -1.44 1.17 -1.41; Ru 0.00 -1.26 -1.97; Ru 0.00 3.36 -1.06; Ru 2.71 -1.17 -2.01; Ru -2.71 -1.17 -2.01; Ru 0.00 0.82 -3.72"}, "saddle on the terrace": {"energy_over_the_terrace_site_eV": 0.619, "nearest_neighbours_A": "1 Ru at 2.26, 1 Ru at 2.27, 1 Ru at 2.62", "distance_beyond_the_edge's_row_A": -3.47, "height_over_the_edge's_row_A": 1.73, "most_displaced_atom_of_the_slab": "Ru, by 0.21 Å", "adatom's_Bader_charge_e": 0.44, "adatom's_Hirshfeld_moment_muB": 0.0, "change_in_the_work_function_eV": -0.36, "adatom's_rough_share_of_the_motion_along_the_path": 0.9, "atoms_around_the_adatom_A": "W 0.00 0.00 0.00; Ru 0.96 -0.85 -1.87; Ru -0.58 1.77 -1.30; Ru -1.80 -0.71 -1.76; Ru 2.20 1.60 -1.32; Ru -0.46 -2.98 -2.39; Ru -3.21 1.62 -1.37; Ru 0.86 1.29 -3.56; Ru 0.86 3.87 -0.92; Ru 3.61 -0.68 -1.89; Ru -0.47 -0.97 -4.05"}, "site at the brink": {"energy_over_the_terrace_site_eV": 0.251, "nearest_neighbours_A": "2 Ru at 2.32, 1 Ru at 2.34", "distance_beyond_the_edge's_row_A": -0.62, "height_over_the_edge's_row_A": 1.68, "most_displaced_atom_of_the_slab": "Ru, by 0.20 Å", "adatom's_Bader_charge_e": 0.44, "adatom's_Hirshfeld_moment_muB": 0.0, "change_in_the_work_function_eV": -0.32, "atoms_around_the_adatom_A": "W 0.00 0.00 0.00; Ru -1.45 1.12 -1.42; Ru 1.45 1.12 -1.42; Ru 0.00 -1.33 -1.92; Ru 2.71 -1.19 -1.95; Ru -2.71 -1.19 -1.95; Ru 0.00 0.79 -3.60"}, "saddle of the descent by a hop": {"energy_over_the_terrace_site_eV": 1.652, "nearest_neighbours_A": "2 Ru at 2.22", "distance_beyond_the_edge's_row_A": 0.89, "height_over_the_edge's_row_A": 1.52, "most_displaced_atom_of_the_slab": "Ru, by 0.15 Å", "adatom's_Bader_charge_e": 0.41, "adatom's_Hirshfeld_moment_muB": 0.52, "cell's_moment_muB": 0.53, "change_in_the_work_function_eV": -0.31, "adatom's_rough_share_of_the_motion_along_the_path": 0.94, "atoms_around_the_adatom_A": "W 0.00 0.00 0.00; Ru -1.46 -0.49 -1.59; Ru 1.46 -0.49 -1.59; Ru 0.00 -2.66 -2.11; Ru 0.00 -0.70 -3.77; Ru -1.35 1.59 -3.25; Ru 1.35 1.59 -3.25"}, "saddle of the descent by exchange": {"energy_over_the_terrace_site_eV": 0.644, "nearest_neighbours_A": "1 Ru at 2.26, 1 Ru at 2.35, 1 Ru at 2.57, 1 Ru at 2.60", "distance_beyond_the_edge's_row_A": -0.56, "height_over_the_edge's_row_A": 1.14, "most_displaced_atom_of_the_slab": "Ru, by 1.35 Å, with its neighbours 1 W at 2.26, 1 Ru at 2.40, 1 Ru at 2.44 Å", "adatom's_Bader_charge_e": 0.51, "adatom's_Hirshfeld_moment_muB": 0.0, "change_in_the_work_function_eV": -0.22, "adatom's_rough_share_of_the_motion_along_the_path": 0.46, "atoms_around_the_adatom_A": "W 0.00 0.00 0.00; Ru -1.03 1.90 -0.67; Ru 1.02 -1.51 -1.49; Ru 2.24 0.87 -0.92; Ru -1.69 -1.40 -1.39; Ru 0.97 0.60 -3.10; Ru -3.17 0.76 -0.91; Ru -1.68 0.63 -2.99; Ru -0.35 -1.68 -3.63; Ru -0.31 2.97 -2.70; Ru -0.34 -3.68 -1.96"}, "site at the step's foot": {"nearest_neighbours_A": "2 Ru at 2.40, 1 Ru at 2.57, 2 Ru at 2.60", "distance_beyond_the_edge's_row_A": 2.28, "height_over_the_edge's_row_A": -0.12, "most_displaced_atom_of_the_slab": "Ru, by 0.11 Å", "adatom's_Bader_charge_e": 0.56, "adatom's_Hirshfeld_moment_muB": 0.0, "change_in_the_work_function_eV": -0.12, "atoms_around_the_adatom_A": "W 0.00 0.00 0.00; Ru -1.40 -0.17 -1.94; Ru 1.40 -0.17 -1.94; Ru 0.00 2.13 -1.43; Ru -1.32 -2.21 -0.35; Ru 1.33 -2.21 -0.35; Ru 0.00 -2.46 -2.49; Ru -2.70 2.10 -1.51; Ru 2.70 2.10 -1.51; Ru 0.00 1.07 -3.88"}, "saddle along the step's foot": {"energy_over_the_terrace_site_eV": -0.09, "nearest_neighbours_A": "1 Ru at 2.27, 1 Ru at 2.42, 1 Ru at 2.49", "distance_beyond_the_edge's_row_A": 2.9, "height_over_the_edge's_row_A": -0.24, "most_displaced_atom_of_the_slab": "Ru, by 0.15 Å", "adatom's_Bader_charge_e": 0.53, "adatom's_Hirshfeld_moment_muB": 0.0, "change_in_the_work_function_eV": -0.16, "adatom's_rough_share_of_the_motion_along_the_path": 0.88, "atoms_around_the_adatom_A": "W 0.00 0.00 0.00; Ru -0.11 -0.85 -2.10; Ru 1.30 1.48 -1.41; Ru -1.47 1.45 -1.40; Ru -0.09 -2.79 -0.38; Ru 2.61 -0.78 -1.97; Ru -2.80 -0.78 -1.98; Ru 2.60 -2.87 -0.39; Ru -0.09 3.79 -1.02; Ru -2.79 -2.87 -0.39; Ru 1.26 0.45 -3.91; Ru 1.24 -3.08 -2.51; Ru -1.45 0.45 -3.91"}, "rearranged structure": {"energy_over_the_terrace_site_eV": -1.51, "nearest_neighbours_A": "1 Ru at 2.49, 1 Ru at 2.53, 2 Ru at 2.54, 1 Ru at 2.69, 1 Ru at 2.70, 1 Ru at 2.72, 1 Ru at 2.75", "distance_beyond_the_edge's_row_A": 0.14, "height_over_the_edge's_row_A": -0.01, "most_displaced_atom_of_the_slab": "Ru, by 2.61 Å, with its neighbours 1 W at 2.49, 1 Ru at 2.49, 2 Ru at 2.52, 1 Ru at 2.73 Å", "adatom's_Bader_charge_e": 0.69, "adatom's_Hirshfeld_moment_muB": 0.0, "change_in_the_work_function_eV": -0.1, "atoms_around_the_adatom_A": "W 0.00 0.00 0.00; Ru 1.36 2.02 0.52; Ru -0.02 1.97 -1.58; Ru 1.35 -0.34 -2.12; Ru -1.34 -0.33 -2.14; Ru 2.69 -0.06 0.02; Ru -2.69 -0.17 0.02; Ru 1.35 -2.31 -0.47; Ru -1.36 -2.34 -0.48; Ru -2.68 1.96 -1.61; Ru 2.73 1.95 -1.57; Ru 0.01 -2.61 -2.65; Ru 0.01 0.90 -4.02"}}, "clean_surface": {"work_function_eV": {"PBEsol": 4.84, "r²SCAN+rVV10": 4.81, "RPBE": 4.54}, "largest_Hirshfeld_moment_of_an_atom_muB": {"PBEsol": 0.0, "r²SCAN+rVV10": 1.0, "RPBE": 0.0}}, "free_atom": {"moment_muB": {"PBEsol": 6.0, "r²SCAN+rVV10": 6.0, "RPBE": 6.0}, "note": "Each is that method's lowest state, while the real atom has 4 unpaired electrons (by ASE's table)."}, "notes_on_the_results": {"doubts": ["The search met a structure in which the atom has gone beneath the surface, or displaced or reacted with its atoms, and which is 0.18 eV lower in PBEsol. So any barriers are those of a metastable adatom. In PBEsol that structure is the exchange's end.", "At the saddle along the step's foot the curvature along the estimated path is +0.17 eV/Å² in PBEsol, so it may be a shallow dip beside a slightly higher saddle.", "The clean slab is magnetic in r²SCAN+rVV10 (up to 1.00 μB on an atom), but not in PBEsol and RPBE. That magnetism may be an error of the functional, which its values then carry."]}, "run_times": ["r²SCAN+rVV10 relaxation of a bulk metal in the DFT code (2 atoms): 12 s on 8 vCPUs (AMD EPYC).", "r²SCAN+rVV10 relaxation of a clean slab (108 atoms): 6,406 s on 16 vCPUs (AMD EPYC).", "PBEsol relaxation of a bulk metal in the DFT code (2 atoms): 8 s on 8 vCPUs (AMD EPYC).", "PBEsol relaxation of a clean slab, 2 runs (108 atoms): 129 to 625 s each on 16 vCPUs (AMD EPYC).", "search for sites and paths on the learned potential PET-MAD-S v1.6.0 (109 atoms): 642 s on 8 vCPUs (AMD EPYC).", "PBEsol single points that steer the search in the DFT code, 7 runs (109 atoms): 167 to 787 s each on 16 vCPUs (AMD EPYC, Intel Xeon, Intel Xeon 6975P-C).", "search for sites and paths on the learned potential PET-OMAD-S v1.0.0, corrected to the DFT points so far, 3 runs (109 atoms): 246 to 373 s each on 8 vCPUs (AMD EPYC, Intel Xeon).", "PBEsol points that settle a minimum, and its search for lower states, in the DFT code, 4 runs (109 atoms): 1,120 to 2,169 s each on 16 vCPUs (AMD EPYC, AMD EPYC 9755, Intel Xeon).", "PBEsol points that settle a saddle, and its search for lower states, in the DFT code, 2 runs (109 atoms): 1,034 to 1,693 s each on 16 vCPUs (AMD EPYC, Intel Xeon 6975P-C).", "PBEsol points that settle a saddle, and its search for lower states, in the DFT code, 2 runs (109 atoms): 91 to 115 s each on one H100.", "PBEsol single point of a clean slab, with the search for lower states, in the DFT code (108 atoms): 435 s on 16 vCPUs (AMD EPYC).", "PBEsol states of a free atom in the DFT code (1 atoms): 13 s on 8 vCPUs (AMD EPYC).", "PBEsol single points for the adatom's vibrations in the DFT code, 5 runs (109 atoms): 457 to 2,114 s each on 16 vCPUs (AMD EPYC 9755, Intel Xeon 6975P-C).", "PBEsol single points for the adatom's vibrations in the DFT code (109 atoms): 27 s on one H100.", "r²SCAN+rVV10 single point of a clean slab, with the search for lower states, in the DFT code (108 atoms): 4,851 s on 16 vCPUs (AMD EPYC).", "r²SCAN+rVV10 states of a free atom in the DFT code (1 atoms): 31 s on 8 vCPUs (AMD EPYC).", "r²SCAN+rVV10 points that settle a minimum, and its search for lower states, in the DFT code, 3 runs (109 atoms): 6,750 to 8,902 s each on 32 vCPUs (AMD EPYC 9755, Intel Xeon).", "r²SCAN+rVV10 points that settle a saddle, and its search for lower states, in the DFT code, 2 runs (109 atoms): 5,029 to 6,441 s each on 32 vCPUs (AMD EPYC, AMD EPYC 9755).", "r²SCAN+rVV10 points that settle a saddle, and its search for lower states, in the DFT code, 2 runs (109 atoms): 234 to 311 s each on one H100.", "RPBE relaxation of a bulk metal in the DFT code (2 atoms): 8 s on 8 vCPUs (AMD EPYC).", "RPBE relaxation of a clean slab, 2 runs (108 atoms): 229 to 538 s each on 16 vCPUs (AMD EPYC).", "RPBE single point of a clean slab, with the search for lower states, in the DFT code (108 atoms): 675 s on 16 vCPUs (AMD EPYC).", "RPBE states of a free atom in the DFT code (1 atoms): 13 s on 8 vCPUs (AMD EPYC).", "RPBE points that settle a minimum, and its search for lower states, in the DFT code, 3 runs (109 atoms): 1,330 to 1,741 s each on 16 vCPUs (Intel Xeon, Intel Xeon 6975P-C).", "RPBE points that settle a saddle, and its search for lower states, in the DFT code, 2 runs (109 atoms): 1,967 to 2,170 s each on 16 vCPUs (AMD EPYC, AMD EPYC 9755).", "RPBE points that settle a saddle, and its search for lower states, in the DFT code, 2 runs (109 atoms): 66 to 69 s each on one H100."]}